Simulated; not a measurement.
{"formula": "La3CuO6", "space_group": "P2/m", "property": "band gap under pressure", "method": {"name": "r²SCAN, from cells of slightly less and more volume with the shape and atoms relaxed, at 0 K", "program": "dft", "known_error": "In our tests of r²SCAN on nine mostly stiff crystals without moments, the gap's dE/d ln V was on average 1.0 eV from the measured one and its dE/dP 7 meV per GPa, though a soft crystal's error per GPa can be many times that."}, "notes": ["The remaining notes are on the crystal's structure and ground state.", "In our tests on oxides and fluorides of Cu or Ag that is beyond divalent, the gap in r²SCAN was typically 45 to 65% narrower than HSE06's, which may itself be too wide."], "structure": {"cell": {"a": 3.983, "b": 5.605, "c": 6.849, "beta": 103.64}, "sites": [["La", "1a", 0, 0, 0], ["La", "2n", 0.3857, 0.5, 0.7191], ["Cu", "1c", 0, 0, 0.5], ["O", "2j", 0.5, 0.2546, 0], ["O", "4o", 0.1296, 0.237, 0.3439]], "relaxed_in": "r²SCAN", "starting_structure": "a calculated one, made by putting other elements into a structure from the Materials Project or the Crystallography Open Database and relaxing it with the learned potential PET-OMat"}, "values": {"gap_slope_with_pressure_meV_per_GPa": 13.0, "gap_slope_with_log_volume_eV": -1.64, "least_direct_gap_slope_with_log_volume_eV": -1.75, "hydrostatic_bulk_modulus_GPa": 126}, "ground_state": {"method": "r²SCAN", "program": "dft", "energy_above_hull_meV_per_atom": 2, "band_gap_eV": 1.13, "magnetic_order": "none"}, "notes_on_the_results": {"notes": ["With 2% less and more volume (steps of 0.02 in ln V), and the shape and atoms relaxed, the pressure changes by +2.65 and −2.39 GPa, which is a bulk modulus of 126 GPa. Each 1% of volume changes a by 0.28%, b by 0.27% and c by 0.40%, and the angles too.", "The r²SCAN gap changes by +34 meV when squeezed and by −32 meV when stretched, so dE/d ln V is −1.64 eV and dE/dP is 13.0 meV per GPa.", "The least direct gap changes by +35 meV when squeezed and by −35 meV when stretched, so its dE/d ln V is −1.75 eV and its dE/dP is 13.9 meV per GPa.", "The remaining notes are on the crystal's structure and ground state.", "The crystal's relaxation began in space group P-1 with 10 atoms in the primitive cell, and ended within 0.03 Å of the higher symmetry of space group P2/m."]}, "run_times": {"this_property": ["r²SCAN relaxation in a fixed cell, 7 runs (10 atoms, 288 k-points): from 11 s (1 step) to 65 s (6 steps) on 16 vCPUs, summing to 3.5 min.", "r²SCAN single point with band energies, 3 runs (10 atoms, 60 k-points): from 7 s (bands at 67 k-points) to 8 s (bands at 81 k-points) on 4 vCPUs (AMD EPYC), summing to 23 s.", "Together these used 58 vCPU-minutes."]}}